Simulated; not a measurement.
{"formula": "Ba5Bi2Sb", "space_group": "Pbam", "property": "relaxed structure and formation energy", "method": {"name": "r²SCAN+rVV10", "program": "our DFT code"}, "notes": ["A learned potential took the relaxation's first steps, and DFT finished it. No distortion of lower symmetry was looked for, except any that an order of spins or orbitals brings, so the crystal may be unstable against one.", "The values with spin–orbit coupling rest on a further run, with no atom moved and the spins started along c. All the others leave it out. In our tests on six compounds, our DFT code and VASP differed by 0.01 eV per atom on average in the coupling's effect on the formation energy.", "The hull is built from a list of measured and predicted phases of these elements, in the same method. Most of those were relaxed by a learned potential and then loosely by DFT, which in a few left the potential's cell as it was.", "Without spin–orbit coupling, which lowers free atoms of Tl, Pb, Bi and Po, the cohesive energy is too high.", "The states at the Fermi level are averaged over about 0.1 eV.", "A label such as Ba1 counts that element's sites, in the structure's order.", "The formation energy is relative to bcc Ba, rhombohedral Bi and rhombohedral Sb."], "caution": "Some of these results are doubtful; see the notes after them.", "values": {"formation_energy_eV_per_atom": -1.16, "energy_above_hull_meV_per_atom": 31, "cohesive_energy_eV_per_atom": 3.54, "band_gap_eV": 0.0, "states_at_fermi_level_per_eV_per_atom": 0.09, "unenhanced_sommerfeld_coefficient_mJ_per_K2_per_mol_of_atoms": 0.22, "density_g_per_cm3": 5.79, "volume_Å3_per_atom": 43.93, "magnetic_order": "ferromagnetic", "kind_of_order_is_decided_in_this_method": false, "net_moment_μB_per_formula_unit": 0.95, "formation_energy_with_spin_orbit_eV_per_atom": -1.148, "band_gap_with_spin_orbit_eV": 0.0, "states_at_fermi_level_with_spin_orbit_per_eV_per_atom": 0.1, "dimensions_of_bonding": 3, "is_polar": false, "nearest_neighbours_Å": {"Ba–Sb": 3.37, "Ba–Bi": 3.65}, "neighbours": {"Ba1": "4 Bi at 3.65 Å and 8 Ba (4 at 4.03, 2 at 4.34 and 2 at 4.41 Å)", "Ba2": "1 Sb at 3.37 Å, 4 Bi (2 at 3.70 and 2 at 3.79 Å) and 4 Ba (2 at 4.18, 1 at 4.34 and 1 at 4.41 Å)", "Ba3": "2 Sb at 3.42 Å, 3 Bi (1 at 3.72, 1 at 3.75 and 1 at 4.16 Å) and 4 Ba (2 at 4.03 and 2 at 4.18 Å)", "Bi": "9 Ba at 3.65 to 4.16 Å", "Sb": "6 Ba (2 at 3.37 and 4 at 3.42 Å) [octahedron, angles 79 to 101°]"}, "lowest_mixture_of_other_formulas": [{"formula": "Ba5Bi3", "space_group": "P6_3/mcm", "share_of_atoms": 0.667, "formation_energy_eV_per_atom": -1.155, "structure_is_from": "the Materials Project"}, {"formula": "Ba5Sb3", "space_group": "P6_3/mcm", "share_of_atoms": 0.333, "formation_energy_eV_per_atom": -1.262, "structure_is_from": "the Materials Project"}], "energy_above_that_mixture_meV_per_atom": 31}, "structure": {"cell": {"a": 9.318, "b": 14.263, "c": 5.289}, "sites": [["Ba", "2a", 0, 0, 0], ["Ba", "4g", 0.1569, 0.2868, 0], ["Ba", "4h", 0.1981, 0.5804, 0.5], ["Bi", "4h", 0.0726, 0.8299, 0.5], ["Sb", "2c", 0, 0.5, 0]], "relaxed_in": "r²SCAN+rVV10", "before_relaxation": {"source": "a calculated one from the Alexandria database", "space_group": "Pbam", "cell": {"a": 9.434, "b": 14.56, "c": 5.333}, "sites": [["Ba", "2a", 0, 0, 0], ["Ba", "4g", 0.1597, 0.2899, 0], ["Ba", "4h", 0.192, 0.585, 0.5], ["Bi", "4h", 0.0663, 0.8296, 0.5], ["Sb", "2c", 0, 0.5, 0]]}}, "notes_on_the_results": {"notes": ["Another structure of this formula, one built by analogy with a form of Ba₅Bi₂As, in space group Pnma, lies 24 meV per atom below the crystal. That structure has a formation energy of −1.183 eV per atom and 43.8 Å³ per atom, and is listed with 32 atoms in its primitive cell. On its own mesh of k-points, that structure's gap is 0.2 eV in r²SCAN+rVV10 (a full calculation may find another magnetic order, and a gap that differs by about 1 eV).", "The relaxed crystal is itself among the listed phases, one from Alexandria.", "The magnetic order is undecided, since a rougher run with opposed spins, which are slight within the atomic spheres, ended near or below parallel spins and wasn't followed up. DFT often gives a metal weak moments that the real one lacks, so this one's may not be real.", "It has no gap, as the valence and conduction bands overlap, by at least 0.26 eV.", "With spin–orbit coupling it has no gap, as the valence and conduction bands, of both spins together, overlap by at least 0.26 eV. Without it there is none, as they overlap by at least 0.26 eV. The two overlaps come from different k-points, so a change in them needn't all be the coupling's."], "on_the_method": {"known_error": "On compounds with a large volume per atom in our tests, it missed measured formation enthalpies by 0.06 eV per atom and volumes by 1.7% on average. Its competing phases and elements may have used any of our builds. Put on one zero, their energies agreed within 0.13 meV per atom in nine of ten, but about one magnetic run in fifty ended in another state."}}, "run_times": {"relaxation_and_ground_state": ["The learned potential PET-MAD, first guess at the structure, which DFT may not use (16 atoms): 14 s on 4 vCPUs (AMD EPYC).", "Our DFT code, r²SCAN+rVV10 single point (16 atoms, 16 k-points, spin-polarised): 46 s on 4 vCPUs (AMD EPYC).", "Our DFT code, r²SCAN+rVV10 single point, 9 runs (light settings): from 10 s (16 atoms, 60 k-points) to 32 s (32 atoms, 40 k-points, spin-polarised) on 16 vCPUs (AMD EPYC), summing to 2.8 min.", "Our DFT code, r²SCAN+rVV10 relaxation, 4 runs (16 atoms): from 23 s (144 k-points, 2 steps) to 43 s (60 k-points, spin-polarised, 6 steps) on 16 vCPUs (AMD EPYC), summing to 2.1 min.", "Our DFT code, r²SCAN+rVV10 single point with band energies, 3 runs (16 atoms, 144 k-points, spin-polarised): from 38 s (bands at 7 k-points) to 63 s (bands at 100 k-points) on 16 vCPUs (AMD EPYC), summing to 2.3 min.", "Our DFT code, r²SCAN+rVV10 single point with density of states (16 atoms, 30 k-points, 240-point k-mesh for the density of states, spin-polarised): 37 s on 16 vCPUs (AMD EPYC).", "Our DFT code, r²SCAN+rVV10+SOC single point with density of states (16 atoms, 30 k-points, 240-point k-mesh for the density of states): 93 s on 16 vCPUs (AMD EPYC).", "Our DFT code, r²SCAN+rVV10+SOC single point with band energies (16 atoms, 30 k-points, bands at 14 k-points): 57 s on 16 vCPUs (AMD EPYC).", "Together these used 2.8 vCPU-hours."]}}